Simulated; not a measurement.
{"material": "amorphous Nb₂O₅", "defect": "interstitial O", "method": "These results are calculated by density functional theory, in the hybrid HSE06 unless a key names another functional. The film is modelled by 6 periodic cells, with no surface, which were chosen from 8 for a low energy and a wide gap. First the learned potential PET-MAD-S 1.6 quenched them from the melt at about 60 K/ps, with springs to keep hot anions from pairing. r²SCAN then aged each by keeping whichever of over 100 local disturbances lowered it, and r²SCAN+rVV10 relaxed it to zero stress. Plain r²SCAN then relaxed its atoms once more. Each site is a random hollow of a cell. The film only relaxes about the defect, and isn't melted or annealed with it. The search can move the defect by a bond or more, and to another place at each charge. Our plane-wave PAW DFT code relaxed each charge at fixed volume and spin, first in r²SCAN (500 eV) from distorted starts and from the neighbouring charges' structures, and then in HSE06 (450 eV) from the best of those, at Γ. Spin–orbit coupling and zero-point motion are left out. Charged cells have Kumagai and Oba's correction, and vertical levels that of Gake et al., both in our own code, with the film's dielectric constants from perturbation theory in r²SCAN, at Γ in one to three of its cells.", "known_error": "In our tests, mostly on vacancies, H and main-group guests in oxides and nitrides, a site's thermodynamic level in HSE06 moved by 0.05 eV in VASP at the same structures (root mean square), by 0.2 in a cell four times as large, and by 0.2 with 60% more starts, which moved a mean of six sites by 0.1. Most hardly moved, and a few by 1 eV or more. Those starts moved HSE06's vertical levels by 0.4 eV, and formation energies in both HSE06 and r²SCAN by 0.2, apart from two sites in Si₃N₄. Where we compared them, HSE06's gaps of such cells lay from about 1.5 eV under measured ones (SiO₂ and AlN) to about 1 over (Nb₂O₅), so whether a level near an edge is in a real film's gap isn't settled.", "check_against_measurements": "In HSE06, eleven vertical levels in amorphous oxides were 0.9 eV from measured absorption, photoemission and detrapping energies (root mean square), which misses our bar of 0.6, though an absorption also has the attraction that these leave out. The error in a change was 1.2 eV, against 2.1 for predicting none. HSE06's thermodynamic levels in two silicate glasses failed against redox potentials in melts: under 80% of pairs were in order, and changes were worse than predicting none. A melt compensates each charge and these cells don't, and the errors follow the defect's charge, by about 1 eV for each unit.", "warnings": ["Some of these results are doubtful; see the notes after them."], "definitions": "A level is the Fermi level at which two relaxed charges are equal in energy, whatever barrier lies between them. A vertical level keeps the atoms of its first charge, and has no attraction between electron and hole. Each method's edges are its own highest filled and lowest empty levels of the same cell with nothing added. They can be tail states, and they and the film's own traps can lie on the miscoordinated atoms that a fast quench leaves. U is the level at which a charge gains an electron less that at which it loses one. It is given only at sites where every carrier is on or beside the defect, so its mean needn't be the difference of the mean levels. A carrier counts as spread if under about half of it lies in a sphere of 15 atoms' volume. So small a cell can't hold a shallow, hydrogen-like state. A state with no unpaired electron is spin-restricted. Each method has its own state of each charge, which is the lowest that it found, except that one with a spread carrier has to be 0.7 eV lower to count, and one with a carrier trapped elsewhere 0.5 eV. Charges that weren't tried can be lower, as the film itself can trap further carriers. A bond is any contact within 0.45 Å of the covalent radii's sum that no third atom bridges at over 80°. Formation energies have the Fermi level at the method's own valence edge, and exchange atoms with O₂ molecules. They leave out what the glass itself gained, where undoing the defect shows a gain. An atom's spin or share is that in its Voronoi cell.", "charges_tried": ["+1", "0", "−1", "−2"], "site": "2 of 6", "place_angstrom": [1.29, 6.5, 9.79], "the_host_cells_atoms_by_number_of_bonds_in_r2scan": {"Nb": {"4": 1, "5": 5, "6": 20, "7": 4}, "O": {"2": 50, "3": 23, "4": 2}}, "structure_before_relaxing_made_from_the_r2scan_host": {"lattice_angstrom": [[11.391, -0.51, 0.042], [-0.488, 11.584, 0.526], [0.043, 0.534, 10.915]], "positions_angstrom": {"Nb1": [5.26, 10.96, 2.83], "Nb2": [8.76, 9.0, 11.28], "Nb3": [1.95, 8.01, 8.81], "Nb4": [6.69, 5.4, 1.23], "Nb5": [4.83, 7.76, 6.17], "Nb6": [0.37, 0.76, 4.22], "Nb7": [-0.12, 10.13, 8.88], "Nb8": [10.24, 8.6, 3.94], "Nb9": [6.65, 6.08, 8.39], "Nb10": [3.52, 9.68, 0.13], "Nb11": [10.43, 5.07, 1.25], "Nb12": [1.67, 3.04, 1.54], "Nb13": [6.79, 10.19, 5.58], "Nb14": [8.67, 8.37, 7.57], "Nb15": [6.38, 10.34, 8.86], "Nb16": [2.92, 10.44, 4.98], "Nb17": [6.58, 2.56, 7.84], "Nb18": [9.64, 4.57, 8.52], "Nb19": [7.45, 6.84, 4.54], "Nb20": [3.63, 2.32, 9.85], "Nb21": [2.87, 5.06, 4.37], "Nb22": [8.82, 2.01, 4.93], "Nb23": [0.56, 8.46, 0.79], "Nb24": [5.5, 2.83, 3.35], "Nb25": [8.36, 11.47, 2.32], "Nb26": [11.1, 1.34, 9.71], "Nb27": [10.67, 5.27, 5.07], "Nb28": [3.59, 5.12, 7.64], "Nb29": [3.33, 1.75, 6.16], "Nb30": [3.07, 6.44, 1.17], "O31": [2.12, 3.67, 3.23], "O32": [10.57, 5.36, 3.07], "O33": [6.5, 6.59, 6.31], "O34": [5.41, 2.52, 9.53], "O35": [3.23, 4.17, 9.18], "O36": [8.13, 2.49, 6.68], "O37": [4.93, 9.71, 1.4], "O38": [3.04, 1.72, 8.12], "O39": [1.25, 2.47, 10.36], "O40": [4.11, 1.92, 4.41], "O41": [6.8, 0.62, 8.24], "O42": [-0.38, 12.03, 8.93], "O43": [7.72, 4.2, 8.6], "O44": [3.11, 11.46, 6.59], "O45": [9.39, 8.85, 9.34], "O46": [6.4, 5.88, 10.19], "O47": [10.06, 7.05, 0.84], "O48": [3.05, 3.86, 6.32], "O49": [1.02, 10.76, 4.89], "O50": [2.6, 4.69, 0.88], "O51": [3.16, 7.76, 10.23], "O52": [10.87, 7.31, 5.12], "O53": [7.07, 10.4, 3.59], "O54": [5.46, 1.19, 2.3], "O55": [9.95, 3.49, 4.77], "O56": [3.2, 8.7, 5.53], "O57": [7.1, 2.83, 4.18], "O58": [0.13, 9.07, 2.55], "O59": [0.27, 8.11, 9.55], "O60": [9.91, 10.48, 4.14], "O61": [1.52, 9.55, 7.83], "O62": [5.31, 2.24, 6.65], "O63": [1.63, 9.46, -0.65], "O64": [8.53, 4.79, 1.21], "O65": [10.33, 0.9, 5.34], "O66": [8.23, 8.64, 5.63], "O67": [2.51, 8.48, 1.42], "O68": [8.92, 9.64, 1.8], "O69": [7.43, 10.2, 10.33], "O70": [8.78, 7.67, 3.35], "O71": [0.76, 1.55, 2.6], "O72": [7.28, 0.09, 0.97], "O73": [0.87, 6.56, 0.96], "O74": [1.09, 5.4, 5.1], "O75": [6.99, 8.11, 8.61], "O76": [4.61, 4.4, 3.96], "O77": [5.0, 10.75, 4.81], "O78": [10.25, 2.72, 8.81], "O79": [8.63, 6.44, 7.97], "O80": [8.7, 5.75, 5.27], "O81": [7.81, 10.2, 7.48], "O82": [2.1, 6.42, 7.87], "O83": [5.89, 3.76, 1.67], "O84": [7.66, 0.34, 5.22], "O85": [1.57, 1.62, 5.44], "O86": [11.38, 3.4, 1.16], "O87": [4.6, 9.93, 9.5], "O88": [5.85, 8.23, 4.63], "O89": [6.75, 5.88, 3.15], "O90": [10.29, 5.29, 10.01], "O91": [3.28, 10.69, 3.16], "O92": [3.26, 12.01, 11.03], "O93": [10.66, 4.99, 7.04], "O94": [3.22, 2.21, 0.83], "O95": [5.49, 4.56, 7.73], "O96": [4.72, 6.9, 8.0], "O97": [9.01, 1.27, 3.03], "O98": [2.77, 6.39, 3.11], "O99": [7.49, 7.8, 11.74], "O100": [4.89, 6.36, 1.27], "O101": [3.78, 6.2, 5.74], "O102": [10.0, 0.47, 0.26], "O103": [10.79, 9.83, 10.94], "O104": [10.41, 9.2, 7.25], "O105": [5.49, 9.49, 6.96], "O106": [1.29, 6.5, 9.79]}}, "gap_in_hse06_ev": 4.24, "gap_in_r2scan_ev": 3.14, "levels": [{"charges": "+1/0", "above_valence_edge_in_hse06_ev": 1.42, "below_conduction_edge_in_hse06_ev": 2.83, "above_valence_edge_in_r2scan_ev": 0.62}, {"charges": "0/−1", "above_valence_edge_in_hse06_ev": 2.15, "below_conduction_edge_in_hse06_ev": 2.09, "above_valence_edge_in_r2scan_ev": 1.29}, {"charges": "−1/−2", "above_valence_edge_in_hse06_ev": 1.24, "below_conduction_edge_in_hse06_ev": 3.0, "above_valence_edge_in_r2scan_ev": 0.56}, {"charges": "0/−2", "above_valence_edge_in_hse06_ev": 1.69, "below_conduction_edge_in_hse06_ev": 2.55, "above_valence_edge_in_r2scan_ev": 0.92}], "vertical_levels": [{"from_charge": "+1", "to_charge": "0", "above_valence_edge_in_hse06_ev": 3.04, "below_conduction_edge_in_hse06_ev": 1.21}, {"from_charge": "0", "to_charge": "+1", "above_valence_edge_in_hse06_ev": -0.11, "below_conduction_edge_in_hse06_ev": 4.35, "notes_on_hse06": ["Here it lies within the valence band."]}, {"from_charge": "−1", "to_charge": "−2", "above_valence_edge_in_hse06_ev": 2.78, "below_conduction_edge_in_hse06_ev": 1.46}, {"from_charge": "−2", "to_charge": "−1", "above_valence_edge_in_hse06_ev": 0.09, "below_conduction_edge_in_hse06_ev": 4.15}], "u_by_charge_in_hse06_ev": {"0": 0.73, "−1": -0.91}, "states_in_hse06": [{"charge": "+1", "unpaired_electrons": 1, "carriers": "on or beside the defect", "lowest_of_the_charges_tried_at_fermi_levels": "below 1.42 eV", "formation_energy_in_hse06_ev": -0.59, "formation_energy_in_r2scan_ev": -0.06, "correction_included_in_hse06_ev": 0.07, "bonds_of_the_added_O": "O at 1.28, Nb at 2.09, Nb at 2.29 Å", "O_atoms_that_moved_over_1.2_angstrom_and_may_have_moved_the_defect": 1, "new_bonds_between_anions": ["O56–O106 at 1.28 Å"], "atoms_with_most_spin": [{"atom": "O56", "spin": 0.52, "from_the_added_atom_angstrom": 1.3, "bonds": "O at 1.28, Nb at 2.25, Nb at 2.62 Å"}, {"atom": "O106", "spin": 0.45}], "other_minima": [{"uncorrected_energy_over_this_in_hse06_ev": 0.2, "unpaired_electrons": 1}], "unpaired_electrons_tried_in_either_method": [1, 3], "starts": {"HSE06": 3, "r²SCAN": 34}, "largest_force_ev_per_angstrom": 0.045, "relaxed_positions_of_atoms_that_moved_over_0.15_angstrom": {"Nb1": [5.37, 10.87, 2.69], "Nb5": [4.94, 7.66, 6.19], "Nb16": [3.12, 11.33, 4.7], "Nb20": [3.69, 2.32, 10.02], "Nb24": [5.53, 2.77, 3.21], "Nb29": [3.21, 1.73, 6.48], "O36": [7.98, 2.44, 6.6], "O38": [2.87, 1.71, 8.28], "O40": [3.93, 1.56, 4.14], "O44": [3.17, 11.57, 6.7], "O49": [1.26, 10.99, 4.76], "O54": [5.64, 1.14, 2.26], "O56": [3.14, 8.87, 5.61], "O60": [10.09, 10.4, 4.29], "O61": [1.38, 9.78, 7.98], "O63": [1.63, 9.58, -0.48], "O76": [4.51, 4.09, 4.11], "O91": [3.38, 10.84, 2.92], "O96": [4.79, 6.76, 8.05], "O98": [2.92, 6.26, 3.1], "O100": [4.86, 6.35, 1.1], "O106": [3.14, 8.5, 6.83]}}, {"charge": "0", "unpaired_electrons": 0, "carriers": "on or beside the defect", "lowest_of_the_charges_tried_at_fermi_levels": "above 1.42 eV and below 1.69 eV", "formation_energy_in_hse06_ev": 0.83, "formation_energy_in_r2scan_ev": 0.56, "bonds_of_the_added_O": "O at 1.44, Nb at 1.91 Å", "O_atoms_that_moved_over_1.2_angstrom_and_may_have_moved_the_defect": 1, "new_bonds_between_anions": ["O61–O106 at 1.44 Å"], "unpaired_electrons_tried_in_either_method": [0, 2], "starts": {"HSE06": 3, "r²SCAN": 40}, "largest_force_ev_per_angstrom": 0.025, "relaxed_positions_of_atoms_that_moved_over_0.15_angstrom": {"Nb3": [1.94, 7.83, 8.82], "O51": [3.07, 7.55, 10.23], "O56": [3.29, 8.7, 5.23], "O61": [1.4, 9.4, 7.56], "O63": [1.62, 9.38, -0.78], "O82": [2.03, 6.25, 7.91], "O91": [3.29, 10.83, 3.11], "O106": [2.81, 9.23, 7.85]}}, {"charge": "−1", "unpaired_electrons": 1, "carriers": "on or beside the defect", "formation_energy_in_hse06_ev": 2.98, "formation_energy_in_r2scan_ev": 1.85, "correction_included_in_hse06_ev": -0.02, "bonds_of_the_added_O": "Nb at 1.99, Nb at 2.02 Å", "O_atoms_that_moved_over_1.2_angstrom_and_may_have_moved_the_defect": 1, "atoms_with_most_spin": [{"atom": "O106", "spin": 0.76}, {"atom": "O96", "spin": 0.16, "from_the_added_atom_angstrom": 2.2, "bonds": "Nb at 2.07, Nb at 2.08, Nb at 2.11 Å"}], "other_minima": [{"uncorrected_energy_over_this_in_hse06_ev": 1.9, "unpaired_electrons": 1, "carriers": "some trapped elsewhere in the film"}], "unpaired_electrons_tried_in_either_method": [1], "starts": {"HSE06": 2, "r²SCAN": 37}, "largest_force_ev_per_angstrom": 0.04, "relaxed_positions_of_atoms_that_moved_over_0.15_angstrom": {"O51": [3.03, 7.64, 10.22], "O56": [3.3, 8.72, 5.17], "O61": [1.31, 9.5, 7.83], "O82": [1.99, 6.22, 7.97], "O91": [3.29, 10.85, 3.09], "O96": [4.72, 6.74, 8.06], "O106": [3.5, 8.49, 7.65]}}, {"charge": "−2", "unpaired_electrons": 0, "lowest_of_the_charges_tried_at_fermi_levels": "above 1.69 eV", "formation_energy_in_hse06_ev": 4.21, "formation_energy_in_r2scan_ev": 2.4, "correction_included_in_hse06_ev": 0.04, "bonds_of_the_added_O": "Nb at 1.84, Nb at 1.92 Å", "O_atoms_that_moved_over_1.2_angstrom_and_may_have_moved_the_defect": 1, "unpaired_electrons_tried_in_either_method": [0, 2], "starts": {"HSE06": 2, "r²SCAN": 19}, "largest_force_ev_per_angstrom": 0.041, "relaxed_positions_of_atoms_that_moved_over_0.15_angstrom": {"Nb3": [2.09, 8.0, 8.66], "Nb5": [4.71, 7.82, 6.3], "O45": [9.32, 8.69, 9.37], "O56": [3.33, 8.69, 5.02], "O59": [0.36, 8.27, 9.63], "O61": [1.26, 9.64, 7.86], "O63": [1.67, 9.64, -0.51], "O82": [2.04, 6.26, 8.01], "O91": [3.27, 10.89, 3.09], "O95": [5.53, 4.41, 7.69], "O96": [4.76, 6.63, 8.11], "O104": [10.24, 9.18, 7.26], "O106": [3.41, 8.56, 7.5]}}], "notes_on_the_results": {"warnings": ["A later check found that this learned potential's quench tends to leave Nb₂O₅ too open. We haven't tested how that affects the defects."]}}